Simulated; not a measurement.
{"formula": "Mg(HSeO3)2", "space_group": "P2_1/c", "property": "Seebeck coefficient against doping and temperature", "of": {"carriers": "electrons"}, "method": {"name": "Boltzmann equation at a constant relaxation time, on HSE06's bands with spin–orbit coupling, as our own script fitted them to its levels and r²SCAN's", "program": "The DFT code and BoltzTraP2 26.3.1", "known_error": "In our only tests with gaps over 1 eV in r²SCAN, on three oxides and TiCoSb, whose gaps reach 2.2 eV, it fell short of all 14 measured coefficients, typically by a third. Our checks add no k-points between the lines that a note describes, so a value can occasionally be off by several times what they show, above all where many bands cross near an edge, as in a supercell."}, "notes": ["Each mass is that of one parabolic band with as many electrons and the same conductivity or Seebeck coefficient.", "The values without an axis are for grains of all orientations side by side. In so low a symmetry the axes are the conductivity's principal ones, which are found anew at each doping and temperature.", "While one sign of carrier conducts, the coefficient depends on how the relaxation time changes with energy, and not on its length. The second set of values has scattering in proportion to the density of states, which in doped crystals missed measurements by more, nearly always falling short, and sometimes had the wrong sign.", "The highest power factor is sought among the dopings of 10¹⁷ to 10²¹ per cm³ that give the coefficient the carriers' own sign, and leave the Fermi level within 0.5 eV of the gap.", "Doping only moves the Fermi level in the static crystal's bands, which is crude at 10²¹ per cm³. Phonon drag and polarons are left out, and whether the crystal can be so doped or so heated isn't calculated.", "The remaining notes are on the crystal's structure and ground state.", "The gap in r²SCAN is typically 20 to 30% too narrow, by our tests."], "values": {"net_doping_per_cm3": [1e+18, 1e+19, 1e+20, 1e+21], "seebeck_coefficient_microvolt_per_K": {"300 K": [-577, -380, -194, -66], "600 K": [-678, -480, -286, -119], "900 K": [-735, -537, -341, -158]}, "seebeck_coefficient_with_scattering_by_density_of_states_microvolt_per_K": {"300 K": [-523, -326, -142, -16], "600 K": [-609, -411, -217, -52], "900 K": [-664, -466, -270, -91]}, "seebeck_coefficient_by_axis_microvolt_per_K": {"best conducting": {"300 K": [-577, -380, -193, -61], "600 K": [-670, -472, -278, -103], "900 K": [-720, -521, -324, -138]}, "second": {"300 K": [-580, -383, -198, -83], "600 K": [-700, -502, -309, -151], "900 K": [-767, -569, -373, -192]}, "third": {"300 K": [-575, -377, -190, -48], "600 K": [-662, -464, -269, -94], "900 K": [-710, -512, -315, -130]}}, "conductivity_over_relaxation_time_1e18_per_ohm_m_s": {"300 K": [0.015, 0.15, 1.5, 12], "600 K": [0.013, 0.13, 1.3, 11], "900 K": [0.011, 0.11, 1.1, 9.2]}, "conductivity_over_relaxation_time_by_axis_1e18_per_ohm_m_s": {"best conducting": {"300 K": [0.023, 0.23, 2.3, 19], "600 K": [0.02, 0.2, 1.9, 15], "900 K": [0.015, 0.15, 1.5, 12]}, "second": {"300 K": [0.013, 0.13, 1.3, 12], "600 K": [0.012, 0.12, 1.2, 12], "900 K": [0.012, 0.12, 1.2, 11]}, "third": {"300 K": [0.0091, 0.091, 0.89, 6.5], "600 K": [0.0074, 0.074, 0.71, 5.3], "900 K": [0.0055, 0.055, 0.54, 4.2]}}, "fermi_level_above_the_conduction_band_bottom_eV": {"300 K": [-0.11, -0.05, 0.02, 0.16], "600 K": [-0.28, -0.16, -0.03, 0.13], "900 K": [-0.48, -0.3, -0.12, 0.1]}, "conductivity_mass_in_electron_masses": {"300 K": [1.9, 1.9, 1.9, 2.3], "600 K": [2.1, 2.2, 2.2, 2.6], "900 K": [2.6, 2.6, 2.6, 3.1]}, "seebeck_mass_in_electron_masses": {"300 K": [1.9, 1.9, 2.0, 2.3], "600 K": [2.1, 2.1, 2.1, 2.2], "900 K": [2.2, 2.2, 2.2, 2.2]}, "highest_power_factor_over_relaxation_time_1e10_W_per_m_K2_s": {"300 K": 6.3, "600 K": 16, "900 K": 23}, "doping_at_that_power_factor_per_cm3": {"300 K": 3e+20, "600 K": 6e+20, "900 K": 9e+20}, "seebeck_coefficient_at_that_power_factor_microvolt_per_K": {"300 K": -119, "600 K": -151, "900 K": -167}, "gap_of_these_bands_eV": 5.94}, "structure": {"cell": {"a": 5.575, "b": 5.259, "c": 10.552, "beta": 120.9}, "sites": [["Mg", "2a", 0, 0, 0], ["H", "4e", 0.2968, 0.0394, 0.5273], ["Se", "4e", 0.3226, 0.6824, 0.3348], ["O", "4e", 0.1745, 0.5753, 0.7202], ["O", "4e", 0.2572, 0.7527, 0.9714], ["O", "4e", 0.3141, 0.2165, 0.5677]], "relaxed_in": "r²SCAN", "starting_structure": "a calculated one from the Materials Project"}, "ground_state": {"method": "r²SCAN", "program": "dft", "energy_above_hull_meV_per_atom": 0, "magnetic_order": "none"}, "notes_on_the_results": {"notes": ["The bands are r²SCAN's, corrected by a fit to HSE06's own levels at 38 k-points. Near the edges the fit misses a point that is left out of it by about 2 meV, on average.", "The bands have a gap of 5.94 eV, against a gap of 4.88 eV in r²SCAN with spin–orbit coupling.", "Within 0.3 eV of their bottom, the conduction bands have minima at the zone-boundary point k = (0.5, 0, 0) (one valley), at Γ (one valley, 0.12 eV higher), at the zone-boundary point k = (0.5, 0, −0.5) (one valley, 0.19 eV higher) and at a point near k = (0.17, 0, −0.52) (2 valleys, 0.29 eV higher). Here k is in the reciprocal axes of the conventional cell. Valleys with a barrier of under 15 meV between them count as one. Where two bands cross, the interpolation can make the crossing look like a valley.", "The sums count the calculated bands' states within 1.2 eV of the band edges, with BoltzTraP2's limit on the Fermi function's argument (fd._FD_XMAX) set to 60. For the second set, our script finds the mean squared velocity at each energy in bins of 0.005 meV, on up to eight randomly shifted k-meshes.", "BoltzTraP2 interpolated the bands from 351 k-points that symmetry leaves distinct, and misses further points near the edges by about 1 meV. The crystal's lattice planes lie up to 9.1 Å apart, so each k-point near a band edge was put on a line of 12 across the zone, at right angles to those planes. As a check, the sums were repeated with lines of half as many, and with a Fourier series that is smoother from one line to the next, each time with other random shifts. That changes the given tables of Seebeck coefficients and conductivities by 3% or less, with a coefficient's size taken as at least 86 μV/K and at most 500."]}, "run_times": {"this_property": ["r²SCAN+SOC single point with band energies, 4 runs (22 atoms, 36 k-points): from 20 s (bands at 8 k-points) to 47 s (bands at 49 k-points) on 16 vCPUs (Intel Xeon), summing to 2.2 min.", "Gaussian-process model of a hybrid's correction to the bands, 3 runs: 2 s each on 4 vCPUs (AMD EPYC), summing to 6 s.", "HSE06+SOC single point with band energies, 3 runs (22 atoms, 18 k-points, light settings): from 39 s to 1.9 min (both of those: bands at 9 k-points) on 32 vCPUs, summing to 4.3 min.", "r²SCAN+SOC single point with band energies, 3 runs (22 atoms, 36 k-points): from 38 s (bands at 87 k-points) to 86 s (bands at 86 k-points) on 16 vCPUs (Intel Xeon), summing to 2.9 min.", "BoltzTraP2, band interpolation and Boltzmann transport, 3 runs (22 atoms, 15 bands): from 23 s to 30 s (both of those: 351 irreducible k-points) on 4 vCPUs (AMD EPYC), summing to 80 s.", "BoltzTraP2, band interpolation and search for valleys (22 atoms, 15 bands, 97 irreducible k-points): 3 s on 4 vCPUs (AMD EPYC).", "Together these used 3.7 vCPU-hours."]}}